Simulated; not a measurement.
{"series": "S in place of Ni at the interfaces of NiSi (MnP type)", "what_changes": "the other material or the faces that meet", "about": "These values are gathered from the members' own records, and the series may have further members that aren't given here. A pair of members is compared in the methods that have both. The methods disagree on it if two put it in opposite orders, each by more than any stated margin, and it's otherwise too close to tell if one is within that margin. Signs are counted likewise. A percentage is null where the mean size is within the margin. Agreement between methods doesn't show that they're right.", "quantities": [{"quantity": "segregation energy, in eV: the guest's lowest form at the interface less its lowest in the bulk, so negative where it's bound", "methods_and_checks": [{"for": ["coincidence interface of Pnma NiSi(010) with two sheets of graphene"], "about": "r²SCAN+rVV10 relaxations, from a learned potential's search, with the other methods as single points on those structures, scaled to their own lattices. They're at 0 K, with one guest in a small periodic cell. A guest is kept to its named sort of site, in the bulk too, though it may prefer another. In our tests on 6 cases at interfaces, twice the area moved the lowest segregation energy by 0.04 eV on average (8% of the mean size, and at most 0.11 eV), and the change in the work of separation by 0.07 eV on average (8% of the mean size, and at most 0.18 eV). Harder searches on other potentials found a form over 0.05 eV lower, in the bulk or at the interface, in none of 20 random cases, and on the faces in 4 of 20. None of those tests had a compound wire or SiO2. Too few measurements could be compared to pass or fail our segregation energies at interfaces. Against the only one, a loosely measured enthalpy at Al's interface with Al₂O₃, r²SCAN bound the guest too weakly, by 57% of the measured size."}, {"for": ["coincidence interface of Pnma NiSi(010) with Ta-terminated WC-type TaN(0001)"], "about": "r²SCAN relaxations, from a learned potential's search, with the other methods as single points on those structures, scaled to their own lattices. They're at 0 K, with one guest in a small periodic cell. A guest is kept to its named sort of site, in the bulk too, though it may prefer another. In our tests on 6 cases at interfaces, twice the area moved the lowest segregation energy by 0.04 eV on average (8% of the mean size, and at most 0.11 eV), and the change in the work of separation by 0.07 eV on average (8% of the mean size, and at most 0.18 eV). Harder searches on other potentials found a form over 0.05 eV lower, in the bulk or at the interface, in none of 20 random cases, and on the faces in 4 of 20. None of those tests had a compound wire or SiO2. Too few measurements could be compared to pass or fail our segregation energies at interfaces. Against the only one, a loosely measured enthalpy at Al's interface with Al₂O₃, r²SCAN bound the guest too weakly, by 57% of the measured size."}], "members": [{"member": "coincidence interface of Pnma NiSi(010) with two sheets of graphene", "r²SCAN+rVV10": -4.48, "rev-vdW-DF2": -4.04, "RPBE+D4": -4.38}, {"member": "coincidence interface of Pnma NiSi(010) with Ta-terminated WC-type TaN(0001)", "note": "The clean interface already has Si near a site of the crystal's Ni (1.1 Å from the plane). Sites here are named by their atoms in the clean cell. So a guest or vacancy in such an atom's place is really on the other sublattice, and its binding includes that antisite's removal, while the other element in its place restores the crystal's order.", "r²SCAN": -2.71, "PBEsol": -2.65, "RPBE": -2.47}]}, {"quantity": "change in the ideal work of separation, in eV for each guest, when the interface is parted into two free faces, with the guest on the face of the wire", "methods_and_checks": [{"for": ["coincidence interface of Pnma NiSi(010) with two sheets of graphene"], "about": "r²SCAN+rVV10 relaxations, from a learned potential's search, with the other methods as single points on those structures, scaled to their own lattices. They're at 0 K, with one guest in a small periodic cell. A guest is kept to its named sort of site, in the bulk too, though it may prefer another. In our tests on 6 cases at interfaces, twice the area moved the lowest segregation energy by 0.04 eV on average (8% of the mean size, and at most 0.11 eV), and the change in the work of separation by 0.07 eV on average (8% of the mean size, and at most 0.18 eV). Harder searches on other potentials found a form over 0.05 eV lower, in the bulk or at the interface, in none of 20 random cases, and on the faces in 4 of 20. None of those tests had a compound wire or SiO2. This sort missed its lab check, of the sign of a guest's effect on adhesion. With the guest in the lowest form that counted on either face, r²SCAN (in some cases r²SCAN+rVV10) had the right sign in 12 of 13 cases where it lowers a measured adhesion, and in 6 of 11 where it raises one (3 of 11 before we found values on oxides' faces unsound, and stopped counting them). With the guest kept on the wire's face those were 9 of 13 and 9 of 11. Most of the measurements are loose, and a bare face can be far more reactive than a real one."}, {"for": ["coincidence interface of Pnma NiSi(010) with Ta-terminated WC-type TaN(0001)"], "about": "r²SCAN relaxations, from a learned potential's search, with the other methods as single points on those structures, scaled to their own lattices. They're at 0 K, with one guest in a small periodic cell. A guest is kept to its named sort of site, in the bulk too, though it may prefer another. In our tests on 6 cases at interfaces, twice the area moved the lowest segregation energy by 0.04 eV on average (8% of the mean size, and at most 0.11 eV), and the change in the work of separation by 0.07 eV on average (8% of the mean size, and at most 0.18 eV). Harder searches on other potentials found a form over 0.05 eV lower, in the bulk or at the interface, in none of 20 random cases, and on the faces in 4 of 20. None of those tests had a compound wire or SiO2. This sort missed its lab check, of the sign of a guest's effect on adhesion. With the guest in the lowest form that counted on either face, r²SCAN (in some cases r²SCAN+rVV10) had the right sign in 12 of 13 cases where it lowers a measured adhesion, and in 6 of 11 where it raises one (3 of 11 before we found values on oxides' faces unsound, and stopped counting them). With the guest kept on the wire's face those were 9 of 13 and 9 of 11. Most of the measurements are loose, and a bare face can be far more reactive than a real one."}], "members": [{"member": "coincidence interface of Pnma NiSi(010) with two sheets of graphene", "r²SCAN+rVV10": -0.62, "rev-vdW-DF2": -0.49, "RPBE+D4": -0.64}, {"member": "coincidence interface of Pnma NiSi(010) with Ta-terminated WC-type TaN(0001)", "note": "In r²SCAN, on the faces, the cell without the guest is magnetic, which may be an artefact. The clean NiSi parts more easily within itself, so this isn't where the joint would break, and its own atoms may also gain by staying on the other face. The clean interface already has Si near a site of the crystal's Ni (1.1 Å from the plane). Sites here are named by their atoms in the clean cell. So a guest or vacancy in such an atom's place is really on the other sublattice, and its binding includes that antisite's removal, while the other element in its place restores the crystal's order.", "r²SCAN": -2.55, "PBEsol": -2.28, "RPBE": -2.23}]}]}